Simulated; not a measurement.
{"formula": "GaRhF6", "space_group": "R-3", "property": "band gap under pressure", "method": {"name": "r²SCAN, from cells of slightly less and more volume with the shape and atoms relaxed, at 0 K", "program": "dft", "known_error": "In our tests of r²SCAN on nine mostly stiff crystals without moments, the gap's dE/d ln V was on average 1.0 eV from the measured one and its dE/dP 7 meV per GPa, though a soft crystal's error per GPa can be many times that."}, "notes": ["The remaining notes are on the crystal's structure and ground state.", "In our tests on compounds of Rh, Ir, Pd, Pt or Au with oxygen or a halogen, the gap in r²SCAN was typically 30 to 50% narrower than HSE06's, which may itself be too wide."], "structure": {"cell": {"a": 4.899, "c": 13.388}, "sites": [["Ga", "3a", 0, 0, 0], ["Rh", "3b", 0, 0, 0.5], ["F", "18f", 0.009, 0.3591, 0.7478]], "relaxed_in": "r²SCAN", "starting_structure": "a calculated one, made by putting other elements into a structure from the Materials Project or the Crystallography Open Database and relaxing it with the learned potential PET-OMat"}, "values": {"gap_slope_with_pressure_meV_per_GPa": 58.6, "gap_slope_with_log_volume_eV": -2.96, "least_direct_gap_slope_with_log_volume_eV": -2.96, "hydrostatic_bulk_modulus_GPa": 50.5}, "ground_state": {"method": "r²SCAN", "program": "dft", "energy_above_hull_meV_per_atom": 25, "band_gap_eV": 2.25, "magnetic_order": "none"}, "notes_on_the_results": {"notes": ["With 2% less and more volume (steps of 0.02 in ln V), and the shape and atoms relaxed, the pressure changes by +1.09 and −0.93 GPa, which is a bulk modulus of 50.5 GPa. Each 1% of volume changes a by 0.49% and c by 0.02%.", "The r²SCAN gap changes by +59 meV when squeezed and by −60 meV when stretched, so dE/d ln V is −2.96 eV and dE/dP is 58.6 meV per GPa.", "The gap stays direct, so the least direct gap has nearly the same slope."]}, "run_times": {"this_property": ["r²SCAN relaxation in a fixed cell, 5 runs (8 atoms, 432 k-points): from 5 s (1 step) to 8 s (4 steps) on 16 vCPUs (AMD EPYC), summing to 32 s.", "r²SCAN single point with band energies, 3 runs (8 atoms, 100 k-points, bands at 40 k-points): 6 to 7 s each on 4 vCPUs (AMD EPYC), summing to 20 s.", "Together these used 9.9 vCPU-minutes."]}}